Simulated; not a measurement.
{"formula": "CaRhIn4", "space_group": "Pmma", "property": "electron–phonon coupling and superconductivity", "method": {"name": "Harmonic phonons and their coupling to the electrons by linear response in r²SCAN, without spin–orbit coupling, and then the isotropic Eliashberg equations, with an assumed μ* of 0.13, the conventional value (arXiv:cond-mat/9604124), which we take at the phonons' root mean square energy", "program": "dft", "known_error": "In our tests on 39 superconductors it gave 0.3 to 5.5 times the measured transition temperature, and typically 1.3 times, on 20 its λ was typically 1.5 times the value inferred from experiment, and a few metals that hardly superconduct, or don't, got transitions of up to 12 K."}, "notes": ["The mesh of phonons stands for a supercell 11 Å wide. The electrons' smearing of 0.4 eV, with which the phonons were calculated, can hide a weak charge-density wave. For the sums over the Fermi surface, the phonons and their coupling were interpolated onto a much denser mesh.", "A transition temperature of zero means that none was found down to 0.1 K."], "values": {"electron_phonon_coupling_lambda": 0.21, "lambda_by_the_element_that_moves": {"Ca": 0.03, "Rh": 0.03, "In": 0.15}, "three_lowest_branches_share_of_lambda_percent": 19, "most_strongly_coupled_share_of_the_zone_that_gives_half_of_lambda_percent": 41, "superconducting_temperature_K": 0.0, "superconducting_temperature_at_other_mu_star_K": {"0.10": 0, "0.16": 0}, "superconducting_temperature_anisotropic_K": 0.0, "sommerfeld_coefficient_with_phonon_enhancement_mJ_per_K2_per_mol_of_formula_units": 3.3, "states_of_both_spins_at_fermi_level_per_eV_per_atom": 0.2, "plasma_energy_eV": 3.7, "root_mean_square_fermi_speed_1e6_m_per_s": 0.78, "coupling_weighted_logarithmic_mean_phonon_energy_meV": 11, "coupling_weighted_root_mean_square_phonon_energy_meV": 13, "lambda_times_mean_square_phonon_energy_meV2": 36, "phonon_energy_below_which_half_of_lambda_lies_meV": 11, "highest_phonon_energy_meV": 30}, "structure": {"cell": {"a": 8.681, "b": 4.263, "c": 7.468}, "sites": [["Ca", "2e", 0.25, 0, 0.3992], ["Rh", "2e", 0.25, 0, 0.8073], ["In", "2a", 0, 0, 0], ["In", "2f", 0.25, 0.5, 0.0655], ["In", "4j", 0.0654, 0.5, 0.6863]], "relaxed_in": "r²SCAN", "starting_structure": "a calculated one from the Materials Project"}, "ground_state": {"method": "r²SCAN", "program": "dft", "energy_above_hull_meV_per_atom": 0, "magnetic_order": "none"}, "notes_on_the_results": {"notes": ["With an eighth of the points on the mesh for the Fermi surface, λ comes out 2% lower. The full mesh's density of states is within 3% of the converged one. The phonons' own mesh wasn't refined. At q = (0, 0, 0.5), q = (0, 0.5, 0.5), q = (0.5, 0, 0), q = (0.5, 0, 0.5), q = (0.5, 0.5, 0) and q = (0.5, 0.5, 0.5) in the reciprocal axes of the cell that is given, where a distortion would double the primitive cell, the phonons are merely interpolated, so an instability there could be missed."]}, "run_times": {"this_property": ["r²SCAN single point, 2 runs (12 atoms): 8 s (32 k-points) and 22 s (320 k-points) on 4 vCPUs (Intel Xeon 6975P-C).", "r²SCAN relaxation (12 atoms, 144 k-points, 2 steps): 13 s on 4 vCPUs (Intel Xeon 6975P-C).", "r²SCAN DFPT electron–phonon coupling with its ground state, Boltzmann resistivity and Eliashberg equations (12 atoms, 108 k-points, 4-point q-mesh, 2,048-point fine k- and q-mesh): 2.4 h on 60 vCPUs (Intel Xeon).", "Together these used 147 vCPU-hours."]}}